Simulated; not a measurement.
{"formula": "CmAsO3", "space_group": "P2_1/m", "property": "refractive index and optical absorption", "method": {"name": "r²SCAN by independent particles, moved to HSE06's gap, without excitons, local fields, phonons or spin–orbit coupling", "program": "dft", "known_error": "We have no test on magnets, and in our tests on 54 other crystals with direct gaps over 1.2 eV, it missed the refractive index measured below the gap by 3% on average."}, "notes": ["In a magnet one shift for all transitions is crude, and those within an ion's own shell, which colour many such crystals, are missing. If p, d or f levels of Cm form a band edge, spin–orbit coupling mixes them, which can brighten a weak or forbidden transition, though not one that parity forbids, and can shrink the spread between polarisations. r²SCAN misplaces the f levels of Cm, so the transitions from or to them are unreliable.", "The onsets share the error of HSE06's gap. We have no test on such magnets, and in our tests on four magnetic dioxides of actinides HSE06 missed the measured gap by 0.3 eV on average.", "Coordinates of k are in the reciprocal axes of the conventional cell.", "The remaining notes are on the crystal's structure and ground state.", "Nearly all the compounds of Cm from which the hull is built are copies of like elements' compounds, so a missing competing phase is likelier than usual.", "The gap in r²SCAN is typically 20 to 30% too narrow, by our tests.", "r²SCAN can choose the wrong magnetic order, or give one to a crystal that really has none."], "values": {"refractive_index_at_long_wavelengths": 2.17, "electronic_permittivity": 4.73, "refractive_index_at_589_nm": 2.23, "refractive_index_at_589_nm_by_polarisation": {"at 12° from c": 2.21, "along b": 2.23, "at 27° from a": 2.26}, "birefringence_at_long_wavelengths": 0.041, "birefringence_at_589_nm": 0.045, "abbe_number": 28, "onset_of_direct_absorption_at_1_per_μm_eV": 4.04, "onset_above_band_gap_eV": 0.13, "onset_of_direct_absorption_at_10_per_μm_eV": 4.57, "direct_absorption_at_589_nm_per_μm": 0, "efficiency_of_an_ideal_solar_cell_0.5_μm_thick_by_direct_absorption_percent": 0.0}, "structure": {"cell": {"a": 4.369, "b": 5.249, "c": 6.045, "beta": 104.97}, "sites": [["Cm", "2e", 0.1604, 0.25, 0.2977], ["As", "2e", 0.4175, 0.25, 0.8563], ["O", "2e", 0.8282, 0.25, 0.8817], ["O", "4f", 0.3016, 0.4986, 0.6547]], "relaxed_in": "r²SCAN", "starting_structure": "a guess, made by putting other elements into another crystal's structure, with its cell estimated from like compounds, by learned potentials and a fit to DFT's volumes"}, "ground_state": {"method": "r²SCAN", "program": "dft", "energy_above_hull_meV_per_atom": 7, "magnetic_order": "antiferromagnetic"}, "notes_on_the_results": {"notes": ["Every transition is moved up by 0.82 eV, which makes the least direct gap 3.96 eV, as in HSE06. The band gap in HSE06 is 3.91 eV, and without phonons nothing is absorbed between the two.", "The transition across r²SCAN's least direct gap, at a point near k = (0.5, 0.21, −0.5), is weak: its Kane energy 2|p|²/m is 0.31 eV, as a mean over polarisations. The first transition at that point whose mean Kane energy is 1 eV or more lies 1.98 eV higher.", "Some polarisation reaches 1 per μm at 3.97 eV, and at 4.33 eV all of them do, a spread of 0.36 eV. The first polarisation lies nearly perpendicular to the bc plane and the last at 20° from c, 67° apart.", "Up to 11 eV, the mean ε₂, smoothed by 0.1 eV, has peaks of 5.6 at 6.8 eV, 5.6 at 7.9 eV and 5.6 at 8.6 eV."]}, "run_times": {"this_property": ["HSE06 single point with band energies (10 atoms, 36 k-points, bands at 7 k-points, spin-polarised): 2.3 min on 16 vCPUs (Intel Xeon).", "r²SCAN single point with independent-particle optics, 2 runs (10 atoms, 280 k-points, spin-polarised): 75 s (1 k-point for the optics, 41 empty bands) and 7.5 min (54 empty bands, k·p interpolation between the k-points) on 16 vCPUs (Intel Xeon).", "Together these used 2.9 vCPU-hours."]}}